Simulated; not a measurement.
{"formula": "RbHg2BSe4", "space_group": "I222", "property": "orbital make-up of the electronic states", "method": {"name": "r²SCAN+rVV10, with Löwdin's projections of the states", "program": "our DFT code", "known_error": "In our tests on 61 crystals, our DFT code and VASP agreed within 0.05 eV on a centre and 1 point on a share nine times in ten, but another choice of orbitals often changes a share by 10 to 60% of itself, and typically moves a centre by 0.1 eV, or by 0.3 for an early metal's d and 0.7 for a metal's p."}, "notes": ["Our DFT code projects the states on free atoms' orbitals, made orthogonal by Löwdin's method, and our own script averages over energy, so counts and shares are approximate.", "A shell's centre is the mean energy of the middle 80% of its filled states, over all its element's atoms, and its marks are the means around their 10% and 90% points. Its count includes its share of the bonds, so a formally empty shell has one too.", "Energies are from the valence-band top, and states are counted down to −17 eV. A shell may have gaps between its marks, so its centre is a mean and needn't be a level. Weight in a distant band can pull a mark far out, and the centre too.", "The shares of the highest filled and the lowest empty state are means over any states that are degenerate with them. Those within 0.3 eV can differ, since a flatter band nearby can outweigh that state.", "These states are calculated without spin–orbit coupling, which would split Hg 5d, Rb 4p and Se 4p.", "The remaining notes are on the crystal's structure and ground state.", "Without spin–orbit coupling, a narrow gap in r²SCAN+rVV10 of a compound of Sb, Te, Hg or Tl can be too wide as well as too narrow."], "caution": "Some of these results are doubtful; see the notes after them.", "values": {"filled_shells": {"Rb 4p": {"electrons_per_atom": 6.0, "centre_eV": -10.24, "lower_mark_eV": -10.3, "upper_mark_eV": -10.2}, "Hg 5d": {"electrons_per_atom": 9.9, "centre_eV": -6.72, "lower_mark_eV": -7.3, "upper_mark_eV": -5.8}, "B 2p": {"electrons_per_atom": 2.3, "centre_eV": null, "lower_mark_eV": null, "upper_mark_eV": -2.2}, "Se 4p": {"electrons_per_atom": 4.6, "centre_eV": -2.17, "lower_mark_eV": -5.9, "upper_mark_eV": -0.4}}, "shares_within_0.3_eV_of_the_valence_band_top_percent": {"Se 4p": 93, "Hg 5d": 3, "the rest": 3}, "shares_within_0.3_eV_of_the_conduction_band_bottom_percent": {"Se 4p": 35, "Hg 5d": 4, "the rest": 61}, "shares_of_the_highest_filled_state_percent": {"Se 4p": 96, "Hg 5d": 3, "the rest": 1}, "shares_of_the_lowest_empty_state_percent": {"Se 4p": 30, "Hg 5d": 5, "the rest": 66}}, "structure": {"cell": {"a": 6.485, "b": 7.658, "c": 8.555}, "sites": [["Rb", "2a", 0, 0, 0], ["Hg", "4j", 0, 0.5, 0.1825], ["B", "2c", 0, 0, 0.5], ["Se", "8k", 0.1753, 0.1707, 0.3664]], "relaxed_in": "r²SCAN+rVV10", "starting_structure": "a calculated one from the Alexandria database"}, "ground_state": {"method": "r²SCAN+rVV10", "program": "our DFT code", "energy_above_hull_meV_per_atom": 26, "magnetic_order": "none"}, "notes_on_the_results": {"notes": ["Part of B 2p lies far down, among the s bands, which pull its lower mark down to −12.8 eV, and can pull its centre too, which comes out at −5.84 eV, so neither is given as a value.", "The highest energy at which Rb 4p holds most of the states is −10.11 eV, and the next band begins 2.10 eV above that.", "The rest of the states lies in shells that aren't named, such as most elements' outer s, or in no orbital, as between the atoms. At the conduction-band bottom it is so large that the named shells are a poor description. Most metals' empty p shells aren't projected on, so their neighbours' counts and shares take in part of that weight."]}, "run_times": {"this_property": ["Our DFT code, r²SCAN+rVV10 single point with density of states (8 atoms, 6×6×6 k-mesh, 11×11×11 k-mesh for the density of states): 50 s on 16 vCPUs (Intel Xeon)."]}}